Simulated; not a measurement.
{"formula": "Ti2VSe4", "space_group": "Cm", "property": "Bader charges", "method": {"name": "r²SCAN, with Bader's analysis of the density", "program": "our DFT code", "known_error": "In our tests on over 100 crystals, our DFT code's and VASP's mean charges of an element differed by 0.01 e in the median, and by about 0.3 e at most, in perchlorates, where our DFT code's match a calculation with all the electrons."}, "notes": ["Sites are numbered by element in the order of the structure's list, and are given only where an element's atoms differ by 0.05 e or more.", "A Bader charge is not an oxidation state: in a salt it's usually smaller, and in an alloy it also counts how the atoms share the space.", "Our own script averages the atoms' charges, and gives any maximum of the density on a bond between two like atoms of a non-metal or metalloid to those atoms.", "The remaining notes are on the crystal's structure and ground state.", "r²SCAN can choose the wrong magnetic order, or give one to a crystal that really has none."], "caution": "The crystal's structure or ground state is in some doubt; see the notes after the results.", "values": {"mean_charges_e": {"Ti": 1.55, "V": 1.26, "Se": -1.09}, "charges_of_unlike_sites_e": {"Ti1": 1.6, "Ti2": 1.5, "Se1": -1.04, "Se2": -1.06, "Se3": -1.14, "Se4": -1.12}, "mean_basin_volumes_Å3": {"Ti": 10.5, "V": 11.1, "Se": 27.1}}, "structure": {"cell": {"a": 13.542, "b": 3.634, "c": 6.432, "beta": 117.19}, "sites": [["Ti", "2a", 0, 0, 0], ["Ti", "2a", 0.2479, 0, 0.287], ["V", "2a", 0.5045, 0, 0.573], ["Se", "2a", 0.135, 0, 0.8359], ["Se", "2a", 0.3688, 0, 0.7449], ["Se", "2a", 0.6159, 0, 0.32], ["Se", "2a", 0.885, 0, 0.2592]], "relaxed_in": "r²SCAN", "starting_structure": "a calculated one from the Materials Project"}, "ground_state": {"method": "r²SCAN", "program": "our DFT code", "energy_above_hull_meV_per_atom": 34, "magnetic_order": "antiferromagnetic"}, "notes_on_the_results": {"notes": ["The remaining notes are on the crystal's structure and ground state.", "The crystal lies 34 meV per atom above another structure of this formula, one from the Materials Project in space group C2/m.", "In its magnetic order, a distortion strains the crystal by up to 0.4% and shifts atoms by up to 0.02 Å, which is averaged out in the structure that is given.", "Calculated moments can open a gap as narrow as this crystal's in one that is really a metal, as r²SCAN's do in TaSe₂, though a real gap may also be wider."]}, "run_times": {"this_property": ["Our DFT code, r²SCAN single point with Bader charges (14 atoms, 336 k-points, spin-polarised): 4.2 min on 16 vCPUs (Intel Xeon)."]}}